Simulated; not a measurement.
{"formula": "CoAl4", "space_group": "Cmmm", "property": "phonon-limited electrical resistivity", "method": {"name": "An attempt at harmonic phonons and their coupling to the electrons by linear response in r²SCAN, without spin–orbit coupling, and then at the Boltzmann equation, whose result our own script scales to the converged plasma energy", "program": "dft", "known_error": "In our tests, several metals that have been made had an imaginary phonon in PBEsol, and of the 48 that didn't, three had one in r²SCAN."}, "notes": ["The DFT code relaxed the crystal again in r²SCAN, where its volume is the same. Linear response gave its harmonic phonons and their coupling to the electrons, on a mesh that stands for a supercell 22 Å wide. The electrons' smearing of 0.4 eV, with which the phonons were calculated, can hide a weak charge-density wave. For the sums over the Fermi surface, the phonons and their coupling were interpolated onto a much denser mesh.", "The remaining notes are on the crystal's structure and ground state.", "r²SCAN puts the magnetic metals Cr, Fe and Co too low in energy beside many of their compounds, so one that has been made can seem unstable, most of all where that element is among its competing phases."], "caution": "Some of these results are doubtful; see the notes after them.", "structure": {"cell": {"a": 4.012, "b": 8.909, "c": 4.178}, "sites": [["Co", "2a", 0, 0, 0], ["Al", "4i", 0, 0.3522, 0], ["Al", "4j", 0, 0.1422, 0.5]], "relaxed_in": "r²SCAN", "starting_structure": "a calculated one from the Alexandria database"}, "values": {"resistivity_300K_microohm_cm": null}, "ground_state": {"method": "r²SCAN", "program": "dft", "energy_above_hull_meV_per_atom": 72, "magnetic_order": "none"}, "notes_on_the_results": {"notes": ["No value is given. Its phonons are real at the calculated wavevectors but come out imaginary between them, as they do in a crystal that is nearly unstable, or on a mesh that is too coarse. There were 5 runs, in which the phonons' mesh, the k-points and the Fermi surface's mesh stood for supercells of the following widths. At 12, 36 and 80 Å, some phonons came out imaginary between the calculated wavevectors. At 15, 30 and 120 Å, the same happened. At 17, 33 and 100 Å, the same happened. At 20, 40 and 120 Å, some phonons came out imaginary between the calculated wavevectors, and λ was 0.24. At 22, 45 and 105 Å, the same happened. No larger mesh was tried, by our limits on a calculation's memory and time.", "The run's numbers follow all the same. They may be far off.", "By the Boltzmann equation, phonons give a perfect crystal 11.3 μΩ cm at 300 K, as the inverse of its mean conductivity. It is 7.34 along a, 17.2 along b and 14.1 along c.", "Carriers, in r²SCAN: a plasma energy of 4.68 eV, 0.21 states per eV per atom at the Fermi level, and a root mean square speed of 0.77 × 10⁶ m/s. The plasma energy is a root mean square over directions. It is 5.79 along a, 3.68 along b and 4.32 along c.", "Scattering: λ = 0.24, and λ_tr = 0.24 with each collision counted by how much it turns the current. Half of λ_tr comes from phonons under 25.9 meV. The lifetime, by Drude's formula, is 19.7 fs.", "In μΩ cm, the resistivity is 1207 λ_tr over the square of the plasma energy in eV, times 0.91 for how fully 300 K excites the phonons, and times 0.95 for the rest: the current favours the states that scatter least, and the bands change within kT of the Fermi level. With only the temperature and the phonons' excitation changed, as in Ziman's formula, it rises by 0.395% per K at 300 K, and falls to 1.20 μΩ cm at 77 K, where that formula errs high. Half of the resistivity at 77 K comes from phonons under 17.3 meV.", "The mean free path, weighted by the current, is 16.8 nm. A square wire 8 nm wide along a, the best of three directions at right angles, would have 20.0 μΩ cm, if its walls scatter every electron diffusely. Wires in other directions may differ: in our two tests on cubic metals, they gave up to 7% more in NiAl, and about twice as much in ReO₃.", "By Drude's formula, the resistivity is scaled from the plasma energy on the Fermi surface's mesh to the converged one. The mean free path isn't scaled, and its change with the mesh isn't given. With an eighth of the points on the mesh for the Fermi surface, the resistivity comes out 1% lower, and the wire's differs by 1%. The full mesh's density of states is within 3% of the converged one. These numbers are from the run at 22, 45 and 105 Å. The usual correction of the interpolated phonons, from a finer mesh of k-points, couldn't be had, so they are interpolated plainly, which can put λ a fifth or more off."]}, "run_times": {"this_property": ["r²SCAN single point, 2 runs (5 atoms): 4 s (144 k-points) and 16 s (1,152 k-points) on 4 vCPUs (Intel Xeon).", "r²SCAN relaxation (5 atoms, 640 k-points, 2 steps): 12 s on 4 vCPUs (Intel Xeon).", "r²SCAN DFPT electron–phonon coupling with its ground state, Boltzmann resistivity and Eliashberg equations, completed despite an imaginary phonon, 2 runs (5 atoms): 10 min (9×9×9 k-mesh, 3×3×3 q-mesh, 20×20×20 fine k- and q-mesh) and 15 min (384 k-points, 48-point q-mesh, 10,368-point fine k- and q-mesh) on 60 vCPUs (Intel Xeon).", "r²SCAN DFPT electron–phonon coupling with its ground state, Boltzmann resistivity and Eliashberg equations, completed despite an imaginary phonon (5 atoms, 288 k-points, 36-point q-mesh, 18,432-point fine k- and q-mesh): 21 min on 16 vCPUs (Intel Xeon).", "r²SCAN DFPT electron–phonon coupling with its ground state, Boltzmann resistivity and Eliashberg equations, 2 runs (5 atoms): 24 min (1,296 k-points, 162-point q-mesh, 16,464-point fine k- and q-mesh) and 51 min (720 k-points, 90-point q-mesh, 19,440-point fine k- and q-mesh) on 60 vCPUs (Intel Xeon).", "Together these used 105 vCPU-hours."]}}